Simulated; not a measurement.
{"formula": "Ba2LaCo2TaO8", "space_group": "P4/mmm", "property": "surface energy and band edges", "of": {"face": "(0 0 1)", "termination": "half a plane of La, with 2 O at 1.56 Å beneath it as cut"}, "method": {"name": "r²SCAN on a slab", "program": "dft", "known_error": "Magnets with a gap are untested, and on ten faces of other crystals ionisation energies were on average 0.8 eV too low in r²SCAN and 0.4 eV off in HSE06, and up to 1.7 and 1.1 too low."}, "notes": ["The slab was started in the crystal's magnetic order, and no other was tried at the face.", "The moments are sizes, for each element's outermost atoms, however deep those lie. Each is within a sphere whose radius is about 0.4 of its atom's shortest bond, so a change in that bond at the face changes the value by that alone.", "The cut leaves half of one plane on each side, and a face that ends in a whole plane can have very different values.", "The cut breaks 24.8 La–O (2.54 Å) bonds per nm², for the two new faces together.", "The slab's atoms weren't shaken in DFT, so any distortion that orders the orbitals at the face may have been missed. In our tests with a U on six faces whose ions have a choice of orbitals, shaking lowered two surface energies, by 12 and 23%.", "The slab is bare and stoichiometric. A learned potential (PET-OMat) chose its cut and starting positions, from which r²SCAN relaxed it, with its middle held. A reconstruction may have been missed.", "The values leave out spin–orbit coupling.", "The remaining notes are on the crystal's structure and ground state.", "r²SCAN can choose the wrong magnetic order, or give one to a crystal that really has none.", "r²SCAN puts the magnetic metals Cr, Fe and Co too low in energy beside many of their compounds, so this crystal's energy above the hull may be too high."], "caution": "Some of these results are doubtful; see the notes after them.", "structure": {"cell": {"a": 4.017, "c": 11.796}, "sites": [["Ba", "2g", 0, 0, 0.3057], ["La", "1a", 0, 0, 0], ["Co", "2h", 0.5, 0.5, 0.1531], ["Ta", "1d", 0.5, 0.5, 0.5], ["O", "2e", 0, 0.5, 0.5], ["O", "2h", 0.5, 0.5, 0.3343], ["O", "4i", 0, 0.5, 0.1322]], "relaxed_in": "r²SCAN", "starting_structure": "a calculated one from the Open Quantum Materials Database", "slab": {"atoms": 56, "thickness_A": 23.6, "surface_cell": {"a": 5.68, "b": 5.68, "gamma": 90.0}}}, "values": {"surface_energy_J_per_m2": 1.47, "ionisation_energy_eV": 0.9, "electron_affinity_eV": 0.74, "gap_at_face_eV": 0.17, "tensile_surface_stress_averaged_over_directions_N_per_m": -0.4, "outer_atoms_move_out_from_slab_middle_A": {"La": -0.38}, "moment_within_spheres_of_topmost_atoms_μB": {"Co": 2.43}, "their_moment_within_spheres_in_the_crystal_μB": {"Co": 2.36}}, "ground_state": {"method": "r²SCAN", "program": "dft", "energy_above_hull_meV_per_atom": 28, "magnetic_order": "antiferromagnetic"}, "notes_on_the_results": {"notes": ["The ionisation energy lies outside the usual range, so it may be wrong.", "A calculation of the band edges in HSE06 failed, since the slab's spins changed in one of its runs.", "In r²SCAN+U (U = 2.3 eV on Co) the crystal has a gap of 0.79 eV. Here it's relaxed and cut without the U, since our slabs can't be started from the orbitals that it fills with one. The slab's d or f electrons may still have settled in other orbitals than the crystal's, which isn't checked directly.", "Another cut of this face, which the learned potential puts about as low or lower, wasn't calculated to the end or failed a check.", "The remaining notes are on the crystal's structure and ground state.", "Without a U, the gap in r²SCAN of a compound with moments on an open d shell can be several times too narrow.", "The ground state's values with spin–orbit coupling are from two runs, with it and without it. The run with it is a repeat by direct minimisation, since a first one ended in another state. The run without it has the ground state's energy to within 3 meV per atom, and no repeat with it ended clearly lower, though a few starts can't rule out a lower state."]}, "run_times": {"this_property": ["The learned potential PET-OMat, first guess at the structure, which DFT may not use (28 atoms): 15 s on 4 vCPUs (AMD EPYC).", "The learned potential PET-OMat, screening and relaxations of candidate slabs, 5 runs: from 62 s (at most 96 atoms, 1 face) to 8.5 min (at most 200 atoms, 7 faces) on 16 vCPUs (AMD EPYC), summing to 15 min.", "r²SCAN relaxation in a fixed cell, with its SCF unconverged, 2 runs (112 atoms, 9 k-points, spin-polarised, cell with vacuum): 47 to 75 min each on 16 vCPUs (AMD EPYC).", "r²SCAN relaxation in a fixed cell, with its SCF unconverged (112 atoms, 9 k-points, spin-polarised, cell with vacuum): 2.1 h on 32 vCPUs (Intel Xeon).", "r²SCAN single point, 8 runs (spin-polarised): from 47 s (28 atoms, 75 k-points) to 27 min (56 atoms, 25 k-points, cell with vacuum) on 16 vCPUs, summing to 45 min.", "r²SCAN single point, 4 runs (spin-polarised, cell with vacuum): from 45 min (84 atoms, 16 k-points) to 3.7 h (140 atoms, 12 k-points) on 32 vCPUs, summing to 7.8 h.", "r²SCAN single point (28 atoms, 9 k-points, spin-polarised, cell with vacuum): 36 s on 4 vCPUs (AMD EPYC).", "r²SCAN single point, with its SCF unconverged, 3 runs (spin-polarised, cell with vacuum): from 24 min (56 atoms, 100 k-points) to 2.8 h (140 atoms, 12 k-points) on 16 vCPUs, summing to 4.0 h.", "r²SCAN single point, with its SCF unconverged (140 atoms, 35 k-points, spin-polarised, cell with vacuum): 75 min on 32 vCPUs (AMD EPYC).", "r²SCAN single point, out of memory (140 atoms, 35 k-points, spin-polarised, cell with vacuum): 5 s on 32 vCPUs (Intel Xeon).", "r²SCAN relaxation in a fixed cell, 3 runs (spin-polarised, cell with vacuum): from 2.3 min (28 atoms, 16 k-points, 8 steps) to 80 min (84 atoms, 9 k-points, 11 steps) on 16 vCPUs (AMD EPYC), summing to 88 min.", "r²SCAN single point with band energies, 2 runs (spin-polarised): 19 s (28 atoms, 75 k-points, bands at 1 k-point) and 2.7 min (56 atoms, 25 k-points, bands at 28 k-points, cell with vacuum) on 16 vCPUs (AMD EPYC).", "r²SCAN single point with band energies (28 atoms, 18 k-points, bands at 1 k-point, spin-polarised): 38 s on 4 vCPUs (AMD EPYC).", "HSE06 single point with band energies (28 atoms, 18 k-points, bands at 3 k-points, spin-polarised): 5.1 min on 16 vCPUs (AMD EPYC).", "HSE06 single point (28 atoms, 9 k-points, spin-polarised, cell with vacuum): 2.4 h on 16 vCPUs (AMD EPYC).", "Together these used 533 vCPU-hours.", "These runs were for 5 cuts of its faces together."]}}